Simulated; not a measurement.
{"formula": "CeOs4As12", "space_group": "Im-3", "property": "magnetic ground state among collinear orders", "method": {"name": "r²SCAN", "program": "dft", "known_error": "On compounds of Ce, Yb and the actinides in our tests, it told rightly whether a magnet has a net moment or is an antiferromagnet in 29 of 41, and gave moments to 30 of 43 that have no magnetic order. Its competing phases and elements may have used any of our builds. Put on one zero, their energies agreed within 0.13 meV per atom in nine of ten, but about one magnetic run in fifty ended in another state."}, "notes": ["The moments are spins alone, and a site's is that within a sphere whose radius is about 0.4 of its atom's shortest bond.", "The values with spin–orbit coupling rest on a further run, with no atom moved and the spins started along c. All the others leave it out. A small change in Ce's spin doesn't show that the coupling matters little.", "r²SCAN leaves the 4f electron of trivalent Ce at the Fermi level, which can make an insulator a metal. A partly filled 4f shell has several states in r²SCAN, and a calculation can end in one that is up to 0.1 eV per atom above the lowest.", "r²SCAN can give a metal moments that are too large, or that the real one lacks, and can choose the wrong order.", "The moment on Ce is the spin alone, without the orbital moment, which opposes the spin and is usually larger."], "caution": "Some of these results are doubtful; see the notes after them.", "structure": {"cell": {"a": 8.557}, "sites": [["Ce", "2a", 0, 0, 0], ["Os", "8c", 0.25, 0.25, 0.25], ["As", "24g", 0, 0.1488, 0.3476]], "relaxed_in": "r²SCAN", "starting_structure": "a calculated one from the Materials Project"}, "values": {"magnetic_order": "antiferromagnetic", "kind_of_order_is_decided_in_this_method": true, "net_moment_μB_per_formula_unit": 0.0, "site_moments_μB": {"Ce": [0.73, -0.73]}, "with_spin_orbit": {"sizes_of_spin_moments_μB": {"Ce": 0.61}}, "without_it_on_the_same_k_points": {"sizes_of_spin_moments_μB": {"Ce": 0.7}}, "list_of_orders": [{"order": "the ground state's order (spins opposed in all of the Ce–Ce pairs at 7.41 Å)", "energy_meV_per_magnetic_atom": -14.2}, {"order": "spins opposed in half of the Ce–Ce pairs at 7.41 Å", "energy_meV_per_magnetic_atom": -10.1}, {"order": "parallel spins on Ce", "energy_meV_per_magnetic_atom": 0}, {"order": "no moments", "energy_meV_per_magnetic_atom": 16.3}]}, "ground_state": {"method": "r²SCAN", "program": "dft", "energy_above_hull_meV_per_atom": 0}, "notes_on_the_results": {"notes": ["By their coarse meshes of k-points, the list's energies can be several meV off.", "Spins are opposed in all of the Ce–Ce pairs at 7.41 Å and in none at 8.56 Å. The spins form alternating (100) layers, 4.3 Å apart. With its spins parallel, the net moment is 0.21 μB per formula unit, which counts the spin outside the spheres too.", "This is the lowest state found from four collinear starts. The list's distances and energies, per Ce, are from rougher runs with fewer k-points, on the structure relaxed from parallel spins. With the full k-points, and relaxed only where that promised a gain, this state lies 12.8 meV per Ce below parallel spins. Relaxing this order promised next to no gain, so its structure is the one to which the parallel start relaxed.", "Spin–orbit coupling takes the ground state's density of states at the Fermi level from 0.15 to 0.28 per eV per atom."]}}